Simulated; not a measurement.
{"formula": "CrPt2Zn", "space_group": "I4/mmm", "property": "relaxed structure and formation energy", "method": {"name": "r²SCAN", "program": "our DFT code", "known_error": "On magnetic metals in our tests, it missed measured formation enthalpies by 0.08 eV per atom and volumes by 2% on average. Its competing phases and elements may have used any of our builds. Put on one zero, their energies agreed within 0.13 meV per atom in nine of ten, but about one magnetic run in fifty ended in another state."}, "notes": ["A learned potential took the relaxation's first steps, and DFT finished it. No distortion of lower symmetry was looked for, except any that an order of spins or orbitals brings, so the crystal may be unstable against one.", "The values with spin–orbit coupling rest on a further run, with no atom moved and the spins started along c. All the others leave it out. In our tests on six compounds, our DFT code and VASP differed by 0.01 eV per atom on average in the coupling's effect on the formation energy.", "The hull is built from a list of measured and predicted phases of these elements, in the same method. Most of those were relaxed by a learned potential and then loosely by DFT, which in a few left the potential's cell as it was.", "In our tests the cohesive energies of 22 transition metals missed by 0.4 eV per atom on average, and a compound carries its elements' errors in proportion.", "The states at the Fermi level are averaged over about 0.1 eV.", "The formation energy is relative to antiferromagnetic bcc Cr, fcc Pt and hcp Zn.", "Our list of phases has no other structure of this formula, so none was compared.", "r²SCAN puts the magnetic metals Cr, Fe and Co too low in energy beside many of their compounds, so one that has been made can seem unstable, most of all where that element is among its competing phases. In our tests, the formation energies of CoSb, Co₂P, Zr₂Co, HfCo₂, FeGe, FeSi and Cr₃Si lay about 0.1 to 0.2 eV per atom above measured ones, but those of Pt's alloys with Cr or Fe (CrPt₃, FePt, FePt₃ and Fe₃Pt) lay about as far below.", "r²SCAN can give a metal moments that are too large, or that the real one lacks, and can choose the wrong order."], "values": {"formation_energy_eV_per_atom": -0.523, "energy_above_hull_meV_per_atom": 32, "cohesive_energy_eV_per_atom": 4.6, "band_gap_eV": 0.0, "states_at_fermi_level_per_eV_per_atom": 0.54, "unenhanced_sommerfeld_coefficient_mJ_per_K2_per_mol_of_atoms": 1.27, "density_g_per_cm3": 14.7, "volume_Å3_per_atom": 14.33, "magnetic_order": "antiferromagnetic", "kind_of_order_is_decided_in_this_method": true, "net_moment_μB_per_formula_unit": 0.0, "formation_energy_with_spin_orbit_eV_per_atom": -0.501, "band_gap_with_spin_orbit_eV": 0.0, "states_at_fermi_level_with_spin_orbit_per_eV_per_atom": 0.53, "dimensions_of_bonding": 3, "is_polar": false, "nearest_neighbours_Å": {"Cr–Pt": 2.7, "Pt–Zn": 2.7}, "neighbours": {"Cr": "8 Pt at 2.70 Å and 4 Zn at 2.79 Å [cuboctahedron]", "Pt": "4 Cr at 2.70 Å, 4 Zn at 2.70 Å and 4 Pt at 2.79 Å [cuboctahedron]", "Zn": "8 Pt at 2.70 Å and 4 Cr at 2.79 Å [cuboctahedron]"}, "shortest_distances_of_other_pairs_Å": {"Cr–Cr": 3.95, "Zn–Zn": 3.95}, "lowest_mixture_of_other_formulas": [{"formula": "CrPt", "space_group": "P4/mmm", "share_of_atoms": 0.5, "formation_energy_eV_per_atom": -0.477, "structure_is_from": "the Materials Project"}, {"formula": "PtZn", "space_group": "P4/mmm", "share_of_atoms": 0.5, "formation_energy_eV_per_atom": -0.632, "structure_is_from": "the Materials Project"}], "energy_above_that_mixture_meV_per_atom": 32}, "structure": {"cell": {"a": 3.949, "c": 7.352}, "sites": [["Cr", "2a", 0, 0, 0], ["Pt", "4d", 0, 0.5, 0.25], ["Zn", "2b", 0, 0, 0.5]], "relaxed_in": "r²SCAN", "before_relaxation": {"source": "a calculated one from the Alexandria database", "space_group": "I4/mmm", "cell": {"a": 4, "c": 7.305}, "sites": [["Cr", "2a", 0, 0, 0], ["Pt", "4d", 0, 0.5, 0.25], ["Zn", "2b", 0, 0, 0.5]]}}, "run_times": {"relaxation_and_ground_state": ["The learned potential PET-OMat, first guess at the structure, which DFT may not use (4 atoms): 9 s on 4 vCPUs (AMD EPYC).", "Our DFT code, r²SCAN single point, 9 runs (spin-polarised): from 5 s (4 atoms, 144 k-points) to 24 s (8 atoms, 432 k-points, light settings) on 4 vCPUs, summing to 2.0 min.", "Our DFT code, r²SCAN single point, 4 runs (spin-polarised, light settings): from 13 s (16 atoms, 256 k-points) to 19 s (8 atoms, 500 k-points) on 16 vCPUs, summing to 61 s.", "Our DFT code, r²SCAN relaxation (4 atoms, 800 k-points, spin-polarised, 6 steps): 14 s on 4 vCPUs (AMD EPYC).", "Our DFT code, r²SCAN relaxation, 2 runs (spin-polarised): 10 s (8 atoms, 384 k-points, 5 steps) and 19 s (4 atoms, 3,888 k-points, 7 steps) on 16 vCPUs (AMD EPYC).", "Our DFT code, r²SCAN single point with band energies (8 atoms, 810 k-points, bands at 175 k-points, spin-polarised): 10 s on 16 vCPUs (AMD EPYC).", "Our DFT code, r²SCAN single point with density of states (8 atoms, 216 k-points, 1,728-point k-mesh for the density of states, spin-polarised): 12 s on 16 vCPUs (AMD EPYC).", "Our DFT code, r²SCAN+SOC single point with density of states (8 atoms, 216 k-points, 1,728-point k-mesh for the density of states): 44 s on 16 vCPUs (Intel Xeon).", "Together these used 51 vCPU-minutes."]}}